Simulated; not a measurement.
{"formula": "BaPd4Ge4", "space_group": "I4/m", "property": "plasma frequency and Fermi velocity", "method": {"name": "r²SCAN", "program": "The DFT code and BoltzTraP2 26.3.1", "known_error": "In our tests on 28 metals, its plasma frequencies missed the measured ones by 13% in the median and were mostly too high, most of all in the magnets Fe and FeSn, at 1.7 and 2.6 times the measured."}, "notes": ["BoltzTraP2 interpolated the bands from 168 irreducible k-points. The sums over the Fermi surface are at 300 K, without spin–orbit coupling. The plasma frequency is Drude's, unscreened. All electrons are taken to have one mean free path λ, which isn't calculated. Correlations that make electrons heavier are left out."], "values": {"plasma_frequency_eV": 3.14, "rms_fermi_velocity_1e5_m_per_s": 4.96, "resistivity_times_mean_free_path_1e-16_ohm_m2": 26.9, "lowest_plasma_frequency_eV": 2.72, "highest_plasma_frequency_eV": 3.33, "resistivity_times_mean_free_path_along_best_axis_1e-16_ohm_m2": 24.8, "resistivity_times_mean_free_path_along_worst_axis_1e-16_ohm_m2": 32.4}, "structure": {"cell": {"a": 8.654, "c": 4.809}, "sites": [["Ba", "2a", 0, 0, 0], ["Pd", "8h", 0.1135, 0.382, 0], ["Ge", "8h", 0.1973, 0.659, 0]], "relaxed_in": "r²SCAN", "starting_structure": "a calculated one from the Alexandria database"}, "ground_state": {"method": "r²SCAN", "program": "dft", "energy_above_hull_meV_per_atom": 85, "magnetic_order": "none"}, "notes_on_the_results": {"notes": ["The plasma frequency is 3.33 eV in the ab plane and 2.72 along c, with a root mean square of 3.14. On their own k-mesh, these sums have 0.31 states per eV and atom at the Fermi level.", "The resistivity times λ is 24.8 × 10⁻¹⁶ Ω m² in the ab plane and 32.4 along c, with a harmonic mean of 26.9."]}, "run_times": {"this_property": ["r²SCAN single point with band energies (9 atoms, 256 k-points, bands at 60 k-points): 39 s on 4 vCPUs (Intel Xeon).", "r²SCAN single point with band energies, 2 runs (9 atoms, 256 k-points): 10 s (bands at 168 k-points) and 28 s (bands at 320 k-points) on 16 vCPUs (Intel Xeon).", "BoltzTraP2, band interpolation and Boltzmann transport, 2 runs (9 atoms, 6 bands): 3 s (60 irreducible k-points) and 3 s (168 irreducible k-points) on 4 vCPUs (AMD EPYC).", "Together these used 13 vCPU-minutes."]}}